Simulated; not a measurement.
{"formula": "LaPO4", "space_group": "Cmcm", "property": "relaxed structure and formation energy", "method": {"name": "r²SCAN", "program": "dft", "known_error": "On oxides and halides in our tests, it missed measured formation enthalpies by 0.07 eV per atom and volumes by 1% on average. Its competing phases and elements may have used any of our builds. Put on one zero, their energies agreed within 0.13 meV per atom in nine of ten, but about one magnetic run in fifty ended in another state."}, "notes": ["A learned potential took the relaxation's first steps, and DFT finished it. No distortion of lower symmetry was looked for, except any that an order of spins or orbitals brings, so the crystal may be unstable against one.", "The hull is built from a list of measured and predicted phases of these elements, in the same method. Most of those were relaxed by a learned potential and then loosely by DFT, which in a few left the potential's cell as it was.", "A label such as O1 counts that element's sites, in the structure's order.", "The formation energy is relative to double hcp La, black P (measured enthalpies usually start from red P or else from white P, which lies higher) and O₂ molecules.", "The gap in r²SCAN is typically 20 to 30% too narrow, by our tests."], "caution": "Some of these results are doubtful; see the notes after them.", "structure": {"cell": {"a": 7.193, "b": 6.413, "c": 7.287}, "sites": [["La", "4c", 0, 0.1502, 0.25], ["P", "4c", 0, 0.6529, 0.25], ["O", "8f", 0, 0.2006, 0.5819], ["O", "8g", 0.1716, 0.5098, 0.25]], "relaxed_in": "r²SCAN", "before_relaxation": {"source": "a calculated one from the Open Quantum Materials Database", "space_group": "Cmcm", "cell": {"a": 7.08, "b": 6.385, "c": 7.207}, "sites": [["La", "4c", 0, 0.1508, 0.25], ["P", "4c", 0, 0.652, 0.25], ["O", "8f", 0, 0.2004, 0.5798], ["O", "8g", 0.1744, 0.5067, 0.25]]}}, "values": {"formation_energy_eV_per_atom": -3.273, "energy_above_hull_meV_per_atom": 25, "cohesive_energy_eV_per_atom": 6.39, "band_gap_eV": 5.43, "gap_is_direct": false, "least_direct_gap_eV": 5.46, "density_g_per_cm3": 4.62, "volume_Å3_per_atom": 14.01, "magnetic_order": "none", "dimensions_of_bonding": 3, "is_polar": false, "nearest_neighbours_Å": {"P–O": 1.54, "La–O": 2.44}, "neighbours": {"La": "8 O at 2.44 to 2.62 Å", "P": "4 O at 1.54 Å", "O1": "1 P at 1.54 Å and 2 La at 2.44 and 2.56 Å", "O2": "1 P at 1.54 Å and 2 La at 2.53 and 2.62 Å"}, "lowest_mixture_of_other_formulas": [{"formula": "La2P4O13", "space_group": "C2/c", "share_of_atoms": 0.633, "formation_energy_eV_per_atom": -2.899, "structure_is_from": "the Materials Project"}, {"formula": "La3O3(PO4)", "space_group": "C2/m", "share_of_atoms": 0.367, "formation_energy_eV_per_atom": -3.499, "structure_is_from": "the Materials Project"}], "energy_above_that_mixture_meV_per_atom": -154}, "measured": ["Measured on LaPO4 (P21/c): band gap 8.7 eV.", "Measured on LaPO4 (monazite, P21/c): density 5.08 g/cm³ (calculated from cell).", "Measured on LaPO4 (monoclinic, P21/c): formation enthalpy -1912.5 kJ/mol (298 K).", "Measured on LaPO4 (P21/c): formation enthalpy -1994 kJ/mol (powder, 298 K, oxide melt solution calorimetry).", "Measured on LaPO4 (P21/c): optical gap 8.0 eV (host exciton creation energy near 10 K).", "Measured on LaPO4 (P21/c): volume 12.79 Å³/atom (diffraction)."], "notes_on_the_results": {"notes": ["Through its 8 O, La shares edges with 2 La and 2 P, and corners with 4 La and 4 P. Through its 4 O, P shares edges with 2 La, and corners with 4 La.", "The crystal lies 25 meV per atom above another structure of this formula, a measured one (COD 9001647) in space group P2_1/c. That structure has a formation energy of −3.298 eV per atom and 12.9 Å³ per atom, and is listed with 24 atoms in its primitive cell. On its own mesh of k-points, that structure's gap is 5.4 eV in r²SCAN.", "No moments survive from a start with parallel spins.", "The band gap is indirect, from the zone-boundary point k = (1, 0, 0) to a point near k = (0, 0.63, 0). The least direct gap lies at the zone-boundary point k = (1, 0, 0). Here k is in the reciprocal axes of the conventional cell."]}, "run_times": {"relaxation_and_ground_state": ["The learned potential PET-MAD, first guess at the structure, which DFT may not use (12 atoms): 15 s on 4 vCPUs (AMD EPYC).", "r²SCAN single point, 2 runs (12 atoms): 11 s (72 k-points, spin-polarised) and 13 s (216 k-points) on 4 vCPUs (AMD EPYC).", "r²SCAN relaxation (12 atoms, 72 k-points, 5 steps): 13 s on 4 vCPUs (AMD EPYC).", "r²SCAN single point with band energies, 2 runs (12 atoms, 72 k-points): 10 s (bands at 26 k-points) and 15 s (bands at 87 k-points) on 4 vCPUs (AMD EPYC).", "Together these used 5.1 vCPU-minutes."]}}